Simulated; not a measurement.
{"formula": "BaNb4O11", "space_group": "P6_322", "property": "refractive index and optical absorption", "method": {"name": "r²SCAN by independent particles, moved to HSE06's gap, without excitons, local fields, phonons or spin–orbit coupling", "program": "dft", "known_error": "In our tests on 54 crystals with direct gaps over 1.2 eV, it missed the refractive index measured below the gap by 3% on average, while Abbe numbers were about a quarter too high, and absorption near the edge was often only half the measured."}, "notes": ["The onsets share the error of HSE06's gap. In our tests on 35 oxides of early transition metals to which it gave over 4 eV, HSE06's gap was always wider than the measured one, mostly an edge of absorption, by 1.0 eV on average.", "Coordinates of k are in the reciprocal axes of the conventional cell.", "The remaining notes are on the crystal's structure and ground state.", "In a wide-gap oxide of Ti, V, Nb, Ta, Mo or W, the gap in r²SCAN is typically 0 to 15% below the measured edge of absorption, by our tests."], "caution": "Some of these results are doubtful; see the notes after them.", "structure": {"cell": {"a": 6.335, "c": 12.458}, "sites": [["Ba", "2c", "1/3", "2/3", 0.25], ["Nb", "2d", "1/3", "2/3", 0.75], ["Nb", "6g", 0.6474, 0, 0], ["O", "4f", "1/3", "2/3", 0.0329], ["O", "6g", 0.2405, 0, 0], ["O", "12i", 0.0716, 0.437, 0.6519]], "relaxed_in": "r²SCAN", "starting_structure": "a calculated one from the Materials Project"}, "values": {"refractive_index_at_long_wavelengths": 2.27, "electronic_permittivity": 5.16, "refractive_index_at_589_nm": 2.36, "refractive_index_at_589_nm_by_polarisation": {"across c": 2.33, "along c": 2.43}, "birefringence_at_long_wavelengths": 0.085, "birefringence_at_589_nm": 0.094, "abbe_number": 19, "onset_of_direct_absorption_at_1_per_μm_eV": 4.3, "onset_above_band_gap_eV": 0.17, "onset_of_direct_absorption_at_10_per_μm_eV": 4.45, "direct_absorption_at_589_nm_per_μm": 0, "efficiency_of_an_ideal_solar_cell_0.5_μm_thick_by_direct_absorption_percent": 0.0}, "ground_state": {"method": "r²SCAN", "program": "dft", "energy_above_hull_meV_per_atom": 22, "magnetic_order": "none"}, "notes_on_the_results": {"notes": ["Every transition is moved up by 0.98 eV, which makes the least direct gap 4.30 eV, as in HSE06. The band gap in HSE06 is 4.14 eV, and without phonons nothing is absorbed between the two.", "The transition across r²SCAN's least direct gap, at a point near k = (0, 0, 0.26), is weak: its Kane energy 2|p|²/m is 0.16 eV, as a mean over polarisations (0.04 across c and 0.42 along c). That is summed over the 2 transitions within about 0.03 eV of the lowest. The first transition at that point whose mean Kane energy is 1 eV or more lies 0.73 eV higher.", "Up to 11 eV, the mean ε₂, smoothed, has peaks of 9.4 at 5.2 eV and 4.4 at 7.8 eV.", "Spin–orbit coupling, which is left out, narrows the band gap by 0.06 eV, and may move the onsets by as much."]}, "run_times": {"this_property": ["HSE06 single point with band energies (32 atoms, 18 k-points, bands at 2 k-points): 55 s on 16 vCPUs (AMD EPYC).", "r²SCAN single point with independent-particle optics, 2 runs (32 atoms, 75 k-points): 44 s (1 k-point for the optics, 100 empty bands) and 15 min (144 empty bands) on 4 vCPUs (AMD EPYC).", "Together these used 77 vCPU-minutes."]}}